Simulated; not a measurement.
{"title": "A matched pair for the selective deposition of Mo: MoO₂Cl₂, with Si(nBu)(OH)₃ as the inhibitor, on TiN(100) and on Al₂O₃", "precursor": "MoO₂Cl₂ [dichlorodioxomolybdenum]", "inhibitor": "Si(nBu)(OH)₃ [butyltrihydroxysilane]", "co-reactant": "H₂ [hydrogen]", "series": ["Selective deposition: MoO₂Cl₂ [dichlorodioxomolybdenum], after each inhibitor, on two surfaces. The first is bare TiN(100), and the second is amorphous Al₂O₃ with 7.2 OH per nm²"], "method": "Plane-wave PAW DFT, on periodic slabs. Learned potentials quenched any glass and proposed the poses and paths, and r²SCAN+rVV10 refined the lowest, so it gives the structures, bond lengths and charges. The other functionals' energies are single points on those structures, with hybrids only where the slab has a gap. A lower pose or path may exist, and only a few sorts of first reaction were searched. On a layer those were up to three sorts at what is left of the surface, and one attack on the inhibitor.", "known_errors": "Such calculations failed our test of whether they predict a measured selectivity. A kinetic rule, which we fixed beforehand, turned their energies into a call of growth on one surface, on the other, or with no selectivity. It was right for 22 of 50 published cases (44%), where always saying “no selectivity” is right for 25. Of the 25 selective cases it got 6 and had 3 backwards, and it called 9 of the other 25 selective. Where all the functionals agreed it was right for 19 of 38. On 24 further cases it got 11, as does that same guess. This tests the slabs, the energies and that rule together, and says nothing of any one energy's accuracy. The simpler comparisons of rates that are given here weren't tested themselves, and neither they nor the methods' agreement should be read as a forecast of whether or where a film grows. Each surface is one small, ideal patch, which is taken to stay as it is. A rate is that of the most reactive site that was found, however scarce, so a face with few such sites can seem as reactive as one with many. Steps, grain boundaries, dirt, later reactions, the precursor's decomposition in the gas and the growth of nuclei are left out, so a ratio of first steps' rates isn't a film's selectivity. This method's transition states missed our check against measurements: r²SCAN+rVV10 put 18 of 19, mostly of small molecules on silicon and metals, lower against the gas than experiments do, and was off by 0.38 eV on average (76% of their mean size, or 3.7 decades in a rate at 250 °C), and rev-vdW-DF2 by 0.30 eV (59%). A second check judged r²SCAN+rVV10's mean errors by pass marks that we fixed beforehand. Its measurements are mostly of small molecules, and its desorptions mostly of weakly bound ones, near 200 K. The 55 free-energy barriers to desorption from metals were 22% off, mostly too high, which passes, but is no better than guessing one value for all (rev-vdW-DF2 was 30% off, mostly too low, and misses). Without Au and Ag r²SCAN+rVV10's error is 32%, which would miss. The 31 on bare oxides and graphite were 18% off, which passes (rev-vdW-DF2 was 29% off, and misses). The 20 prefactors of desorption were 1.5 decades off, mostly too high, which only just passes, but is no better than guessing one value for all. The 16 free-energy barriers to a first reaction on metals were 26% off, mostly too low, which misses (rev-vdW-DF2 was 26% off, mostly too low, and misses). The 14 free-energy barriers to a layer's decomposition on metals were 51% off, mostly too high, which misses, and is no better than guessing one value for all (rev-vdW-DF2 was 50% off, and misses). The worst was four times too high, in a perfect layer that left its fragments no free site, and 3 more layers gave no value. The 10 chances that a precursor reacts at a collision were 4.2 decades off, too high in 8, which misses, and is no better than guessing one value for all (rev-vdW-DF2 was 4.0 decades off, too high in 8, and misses). About half of those references are our estimates from the dose that saturates a face, whereas the calculation is for its best site. The 12 chances that H₂ or CH₄ reacts at a collision with a metal were 1.6 decades off, too high in 12, which passes (rev-vdW-DF2 was 1.0 decades off, too high in 10, and passes). The 43 full layers' densities were 27% off, which misses. On metals the outcome was right for 42 of 43 molecules that react on heating, and 18 of 27 that leave whole, which misses. Another 5 of its slowest cases hadn't ended. No rate was checked for a precursor of Mo, Ru or Hf, on a native oxide, or for any precursor on a layer. The Al₂O₃ slab isn't in its lowest form. The values here count from the slab as it was prepared, unless they say otherwise.", "definitions": "Energies are electronic ones, in eV, with no zero-point term. A binding energy, a top and a reaction energy count from the surface and the molecule apart, and are negative where they lie lower. A reaction's top is its highest saddle, or what stands in for one, and its products may lie higher still. Its barrier is that top above the whole molecule's bound state, as it's given. No barrier was searched between that state and the gas or a path's start, so the desorption barrier is taken as the binding's size. A reaction's values are those of the site where its path was followed, and its product may lie lower at another. A table of the fastest reaction's rates takes each method's own fastest at each temperature. But on a layer each reaction's way in from the gas was followed too, and gives the top where it's the harder step. A layer's loss counts from the intact layer, with any co-reactant apart. It's that of one of the better-held molecules, so a weaker one may go sooner, and the last ones later. A method that has no value for it is given r²SCAN+rVV10's in the fates. Those and the uptakes are a freshly dosed layer's, before any co-reactant. A star marks what is bound to the surface, and ·H a molecule or ligand that has taken up a hydrogen.", "rates": {"about": "Rates are by transition-state theory, from each named method's energies on r²SCAN+rVV10's structures, with a value for each temperature. The spread is the range of the methods' logarithms. rev-vdW-DF2 and optB88-vdW are close kin, so their agreement shows little. Gases are ideal, with their translation, rigid rotation, symmetry number and spin. Calculated vibrations are r²SCAN+rVV10's harmonic ones, of the whole molecule and of the surface's light atoms that it engages. A small imaginary one counts as real, and any under 50 cm⁻¹ is raised to that. Vibrations from the clean face are r²SCAN+rVV10's harmonic ones for the same sort of state without the inhibitor, so they leave out any entropy that crowding takes. Estimated vibrations come from a rule of ours, which turns a gas's rigid motions into soft vibrations and is fitted to calculated ones, so their prefactors are only typical ones. On 919 calculated states, most of them outside that fit, it misses the free energy's thermal part by 12% on average (about 13-fold in a rate at 280 °C), and by far more with bulky ligands, so it's shifted to match a like calculated state where there is one. Every site is taken to cover 0.2 nm², to match the calculated one, to ignore its neighbours and to trap each molecule that strikes it while it's empty. Desorption follows from that by detailed balance. “At once” marks a constant over kT/h, about 10¹³ s⁻¹, where this theory fails and no spread is given. A reaction's rate is how fast an unreacted site is converted for good, if that were its only reaction. A product can fall back until its by-product leaves, or until a further step uses it up, which is assumed to take a second. Only the time that a site spends unreacted is counted, unless a reaction's note says otherwise, so a rate can exceed that step's. A layer's group that leaves as a molecule counts as lost only once it's in the gas. An H atom that splits off an arriving molecule on a metal is assumed not to return. The rate includes the wait for a molecule, so it can't exceed the collisions, and methods that all reach that limit may still differ on the barrier. Tunnelling, other conformers and a weakly bound molecule's free gliding are left out, so the spread isn't the whole error. These are single steps on an ideal face, and not rates of growth.", "celsius": [250, 400, 550], "pressures_Pa": {"precursor": 10, "inhibitor": 100, "co-reactant": 100}}, "surfaces": {"TiN(100)": {"is": "bare TiN(100)", "work_function_eV": {"r²SCAN+rVV10": 2.79}}, "Al₂O₃": {"is": "amorphous Al₂O₃ with 7.2 OH per nm²", "note": "This is one patch of 1.1 nm² of one glass, whose sites differ from each other and from other patches'.", "slab's_band_edges_from_the_vacuum_eV": {"r²SCAN+rVV10": {"highest_filled": -6.72, "lowest_empty": -2.14}, "HSE06-D3(BJ)": {"highest_filled": -7.6, "lowest_empty": -1.92}}}}, "precursor_on_the_clean_surfaces": {"TiN(100)": {"cell": "1.16 nm², 104 atoms before the gas, 3×3 k-points and 540 eV", "whole_molecule": {"held_by": "2 bonds between its O and the face's Ti, 1 bond between its Mo and the face's N and 2 bonds between its Cl and the face's Ti", "shortest_distances_Å": {"its O to the face's Ti": 1.91, "its Mo to the face's N": 2.03, "its Cl to the face's Ti": 2.45}, "its_most_stretched_bond": "Mo–Cl, by 13%", "bader_charge_of_the_bound_molecule_e": -1.6, "binding_energy_eV": {"r²SCAN+rVV10": -4.87, "rev-vdW-DF2": -4.16, "optB88-vdW": -4.36, "spread": "0.71 eV (15%)"}, "vibrations": "calculated", "desorption": {"log10_prefactor_per_second_at_400_C": 18.5, "log10_rate_constant_per_second": {"r²SCAN+rVV10": [-27.1, -16.9, -10.5], "rev-vdW-DF2": [-20.3, -11.6, -6.1], "optB88-vdW": [-22.2, -13.1, -7.4], "spread": [6.8, 5.3, 4.4]}}}, "fastest_reaction_by_r²SCAN+rVV10_at_400_C": {"equation": "MoO₂Cl₂ → MoO₂Cl* + Cl*", "doubts": ["Some of these results are doubtful; see the notes after them."], "sort": "scission of its Mo–Cl bond", "lengths_at_its_top_Å": {"Mo–Cl, parting": 4.0}, "bader_charge_of_the_gas's_atoms_at_its_end_e": -1.69, "reaction_energy_eV": {"r²SCAN+rVV10": -4.26, "rev-vdW-DF2": -3.53, "optB88-vdW": -3.77, "spread": "0.73 eV (17%)"}, "vibrations": "calculated", "log10_prefactor_per_second_at_400_C": 12.6, "notes_on_the_results": {"doubts": ["By r²SCAN+rVV10 at 400 °C its product mostly falls back, so its rate rests on the assumed further step, and would be higher if that is quicker."]}}}, "Al₂O₃": "It isn't given here."}, "inhibitor_on_the_clean_surfaces": {"TiN(100)": {"cell": "1.16 nm², 104 atoms before the gas, 3×3 k-points and 540 eV", "whole_molecule": {"held_by": "1 bond between its Si and the face's N and 3 bonds between its O and the face's Ti", "shortest_distances_Å": {"its Si to the face's N": 1.77, "its O to the face's Ti": 2.15}, "its_most_stretched_bond": "Si–O, by 12%", "bader_charge_of_the_bound_molecule_e": 0.0, "binding_energy_eV": {"r²SCAN+rVV10": -2.17, "rev-vdW-DF2": -1.76, "optB88-vdW": -1.92, "spread": "0.41 eV (19%)"}, "vibrations": "calculated", "desorption": {"log10_prefactor_per_second_at_400_C": 21.3, "log10_rate_constant_per_second": {"r²SCAN+rVV10": [1.6, 6.0, 8.8], "rev-vdW-DF2": [5.5, 9.1, 11.3], "optB88-vdW": [4.1, 7.9, 10.3], "spread": [3.9, 3.1, 2.5]}}}, "fastest_reaction_by_r²SCAN+rVV10_at_400_C": {"equation": "Si(nBu)(OH)₃ → C₄H₁₁O₃Si* + H*, by O–H scission, with the H going to the face's N", "doubts": ["Some of these results are doubtful; see the notes after them."], "sort": "scission of its O–H bond at the face's N", "lengths_at_its_top_Å": {"O–H, parting": 1.16, "H–N, forming": 1.37}, "bader_charge_of_the_gas's_atoms_at_its_end_e": -0.38, "reaction_energy_eV": {"r²SCAN+rVV10": -2.06, "rev-vdW-DF2": -1.69, "optB88-vdW": -1.92, "spread": "0.37 eV (18%)"}, "vibrations": "calculated", "log10_prefactor_per_second_at_400_C": 14.4, "notes_on_the_results": {"doubts": ["By r²SCAN+rVV10 at 400 °C its H could return within a second, so its rate holds only if that H is carried off."]}}, "other_reactions": [{"equation": "Si(nBu)(OH)₃ → Si(nBu)(OH)₂* + OH*", "r²SCAN+rVV10": {"reaction_energy_eV": -1.64}, "notes_on_the_results": {"doubts": ["At 400 °C its product mostly falls back."]}}]}, "Al₂O₃": {"cell": "1.11 nm², 111 atoms before the gas, 1×1 k-points and 540 eV", "whole_molecule": {"held_by": "1 bond between its O and the face's Al, 3 hydrogen bonds between its H and the face's O and 1 hydrogen bond between its O and the face's H", "shortest_distances_Å": {"its O to the face's Al": 1.97, "its H to the face's O": 1.73, "its O to the face's H": 1.74}, "its_most_stretched_bond": "Si–O, by 5%", "bader_charge_of_the_bound_molecule_e": -0.04, "binding_energy_eV": {"r²SCAN+rVV10": -2.05, "rev-vdW-DF2": -1.86, "optB88-vdW": -2.11, "HSE06-D3(BJ)": -2.05, "ωB97M-V": -2.02, "spread": "0.25 eV (12%)"}, "vibrations": "calculated", "desorption": {"log10_prefactor_per_second_at_400_C": 21.0, "log10_rate_constant_per_second": {"r²SCAN+rVV10": [2.3, 6.5, 9.1], "rev-vdW-DF2": [4.1, 7.9, 10.3], "optB88-vdW": [1.8, 6.1, 8.8], "HSE06-D3(BJ)": [2.3, 6.5, 9.1], "ωB97M-V": [6.7, 9.3]}}}, "fastest_reaction_by_r²SCAN+rVV10_at_400_C": {"equation": "OH* + Si(nBu)(OH)₃ → C₄H₁₁O₃Si* + H₂O", "sort": "condensation of its O–H with the face's O–H group", "lengths_at_its_top_Å": {"O–H, parting": 1.23, "H–O, forming": 1.19, "Al–O, forming": 2.1}, "desorption_barrier_of_the_by_product_eV": {"r²SCAN+rVV10": 1.01, "rev-vdW-DF2": 0.87, "optB88-vdW": 0.87, "HSE06-D3(BJ)": 0.9, "ωB97M-V": 0.86, "spread": "0.15 eV (15%)"}, "vibrations": "calculated", "log10_prefactor_per_second_at_400_C": 10.0}, "other_reactions": [{"equation": "Si(nBu)(OH)₃ → C₄H₁₁O₃Si* + H*, by O–H scission", "doubts": ["Some of these results are doubtful; see the notes after them."], "r²SCAN+rVV10": {"reaction_energy_eV": -1.57}, "notes_on_the_results": {"doubts": ["At 400 °C its product mostly falls back.", "On its path the molecule comes near its periodic image, so the values include that contact."]}}, {"equation": "O–H* + Si(nBu)(OH)₃ → O–Si(nBu)(OH)₂* + H₂O", "doubts": ["Some of these results are doubtful; see the notes after them."], "notes_on_the_results": {"doubts": ["One of its bonds parts where no saddle was located, so its saddle is that of another stage.", "Its top is that of an earlier step, on the one way that DFT traced back from its path's start, and another way might be lower."]}}]}}, "inhibitor_layers": {"TiN(100)": {"form": "a layer of SiC₄H₁₁O₃ from Si(nBu)(OH)₃, held by O–Ti bonds (Si(nBu)(OH)₃ → SiC₄H₁₁O₃* + ½ H₂)", "doubts": ["Some of these results are doubtful; see the notes after them."], "molecules_in_the_cell": 10, "molecules_per_nm2": 5.6, "height_Å": 8.9, "bonds_to_the_face": {"O–Ti": {"for_each_molecule": 2.0, "mean_Å": 2.04}}, "share_of_the_face_hidden_from_above": 1.0, "widest_opening_from_above_Å": 0.0, "widest_opening_with_one_missing_Å": 1.0, "energy_of_adding_the_first_eV": {"r²SCAN+rVV10": -2.64, "rev-vdW-DF2": -2.26, "optB88-vdW": -2.54, "spread": "0.38 eV (14%)"}, "loss_by_heat": {"equation": "2 SiC₄H₁₁O₃* → SiC₄H₁₂O₃* + C₄H₁₀ + SiO₃*", "doubts": ["Some of these results are doubtful; see the notes after them."], "reaction_energy_eV": {"r²SCAN+rVV10": 1.38, "rev-vdW-DF2": 1.27, "optB88-vdW": 1.21, "spread": "0.17 eV (12%)"}, "vibrations": "calculated and estimated", "notes_on_the_results": {"doubts": ["By r²SCAN+rVV10 at 400 °C its product mostly falls back, so its rate of crossing is an upper limit on its decomposing by this path.", "Bonds other than its own changed too, and the energies include that.", "In 2 SiC₄H₁₁O₃* → SiC₄H₁₂O₃* + C₄H₁₀ + SiO₃* nothing was followed to the gas. Its products lie where the path ended, which may be far above their lowest places. So the molecule may decompose nearly as fast as it crosses that top."]}}, "loss_by_H₂": {"equation": "C₄H₁₁O₃Si* + H₂ → Si(nBu)(OH)₃ + H*", "doubts": ["Some of these results are doubtful; see the notes after them."], "reaction_energy_with_the_by_product_in_the_gas_eV": {"r²SCAN+rVV10": 3.18, "rev-vdW-DF2": 2.7, "optB88-vdW": 3.02, "spread": "0.48 eV (15%)"}, "vibrations": "calculated", "log10_rate_per_molecule_per_second": {"r²SCAN+rVV10": [-24.0, -17.7, -13.7], "rev-vdW-DF2": [-24.0, -17.7, -13.7], "optB88-vdW": [-24.4, -18.0, -13.9], "spread": [0.4, 0.3, 0.2]}, "notes_on_the_results": {"doubts": ["A stretch of its way has no located saddle, and a higher one may lie there."]}}, "notes_on_the_results": {"doubts": ["The program warned of the cell with 6 molecules (density in vacuum).", "The program warned of the cell with 7 molecules (density in vacuum).", "The program warned of the cell with 8 molecules (density in vacuum).", "The program warned of the cell with 9 molecules (density in vacuum).", "The program warned of the cell with 10 molecules (density in vacuum).", "The program warned of the layer with a hole (density in vacuum)."]}}, "Al₂O₃": {"form": "a layer of SiC₄H₁₁O₂ from Si(nBu)(OH)₃, held by Si–O and O–Al bonds, in place of some of the face's H (Si(nBu)(OH)₃ + H* → SiC₄H₁₁O₂* + H₂O)", "doubts": ["Some of these results are doubtful; see the notes after them."], "molecules_in_the_cell": 4, "molecules_per_nm2": 3.6, "height_Å": 5.8, "bonds_to_the_face": {"Si–O": {"for_each_molecule": 1.2, "mean_Å": 1.7}, "O–Al": {"for_each_molecule": 0.2, "mean_Å": 2.0}}, "hydrogen_bonds": {"the face's O–H to its O": {"for_each_molecule": 0.5, "mean_Å": 1.76}, "its O–H to the face's O": {"for_each_molecule": 0.5, "mean_Å": 2.1}}, "share_of_the_face_hidden_from_above": 0.94, "widest_opening_from_above_Å": 1.1, "widest_opening_with_one_missing_Å": 2.8, "face's_protons_left_in_the_cell": {"O–H": 4}, "energy_of_adding_the_first_eV": {"r²SCAN+rVV10": -1.3, "rev-vdW-DF2": -1.08, "optB88-vdW": -1.26, "HSE06-D3(BJ)": -1.36, "ωB97M-V": -1.38, "spread": "0.30 eV (23%)"}, "loss_by_heat": {"equation": "C₄H₁₁O₃Si* + H* → Si(nBu)(OH)₃", "note": "In r²SCAN+rVV10 its top is crossed far faster than this, and the rate is set by the escape of what leaves.", "reaction_energy_with_the_by_product_adsorbed_eV": {"r²SCAN+rVV10": 1.17, "rev-vdW-DF2": 1.12, "optB88-vdW": 1.13, "HSE06-D3(BJ)": 1.19, "ωB97M-V": 1.12, "spread": "0.07 eV (6%)"}, "reaction_energy_with_the_by_product_in_the_gas_eV": {"r²SCAN+rVV10": 3.26, "rev-vdW-DF2": 3.09, "optB88-vdW": 3.45, "HSE06-D3(BJ)": 3.26, "ωB97M-V": 3.27, "spread": "0.36 eV (11%)"}, "vibrations": "calculated and estimated"}, "loss_by_H₂": {"equation": "C₄H₁₁O₂Si* + H₂ → C₄H₁₂O₂Si + H*", "reaction_energy_with_the_by_product_in_the_gas_eV": {"r²SCAN+rVV10": 2.96, "rev-vdW-DF2": 2.77, "optB88-vdW": 3.1, "HSE06-D3(BJ)": 2.92, "ωB97M-V": 2.95, "spread": "0.33 eV (11%)"}, "vibrations": "calculated and estimated", "log10_rate_per_molecule_per_second": {"r²SCAN+rVV10": [-18.6, -13.0, -9.9], "rev-vdW-DF2": [-17.5, -12.8, -9.8], "optB88-vdW": [-20.0, -13.6, -10.3], "HSE06-D3(BJ)": [-18.3, -12.8, -9.8], "ωB97M-V": [-19.0, -13.8, -10.6], "spread": [2.5, 1.0, 0.8]}}, "notes_on_the_results": {"doubts": ["Its first molecule's energy is -1.30 eV in r²SCAN+rVV10, where the separate calculation of its reactions on the clean face gave -0.79, at another site or in another pose or cell."]}}}, "precursor_on_a_full_layer": {"TiN(100)": {"note": "These take the layer as given, though r²SCAN+rVV10 doesn't show it to stay at 400 or 550 °C.", "cell": "1.78 nm², with 350 atoms in the slab and its layer, 2×2 k-points and a cutoff of 540 eV", "whole_molecule": {"held_by": "no bond or hydrogen bond, going by distances", "shortest_distances_Å": {"its Mo to an inhibitor's H": 2.96}, "height_of_its_Mo_above_the_undisturbed_layer's_highest_heavy_atom_Å": 3.0, "bader_charge_of_the_bound_molecule_e": -0.22, "binding_energy_eV": {"r²SCAN+rVV10": -0.39, "rev-vdW-DF2": -0.32, "optB88-vdW": -0.46, "spread": "0.14 eV (36%)"}, "vibrations": "estimated", "desorption": {"log10_rate_constant_per_second": {"r²SCAN+rVV10": ["at once", "at once", "at once"], "rev-vdW-DF2": ["at once", "at once", "at once"], "optB88-vdW": ["at once", "at once", "at once"]}}}, "fastest_reaction_by_r²SCAN+rVV10_at_400_C": {"equation": "[C₄H₁₀O₃Si]H* + MoO₂Cl₂ → [C₄H₁₀O₃Si]MoOCl₂(OH)*, where the inhibitor's group is in square brackets", "doubts": ["Its way in between the inhibitors wasn't followed all the way from the gas, and may have a higher point.", "Some of these results are doubtful; see the notes after them."], "sort": "an attack at the inhibitor's own O–H", "lengths_at_its_top_Å": {"O–H, parting": 1.73, "H–O, forming": 0.98, "Mo–O, forming": 2.75}, "reaction_energy_eV": {"r²SCAN+rVV10": 1.61, "rev-vdW-DF2": 2.32, "optB88-vdW": 2.02, "spread": "0.71 eV (44%)"}, "vibrations": "estimated", "log10_prefactor_per_second_at_400_C": 10.5, "notes_on_the_results": {"doubts": ["By r²SCAN+rVV10 at 400 °C its product mostly falls back, so its rate rests on the assumed further step, and would be higher if that is quicker."]}}}, "Al₂O₃": {"cell": "1.11 nm², with 179 atoms in the slab and its layer, 1×1 k-points and a cutoff of 540 eV", "doubts": ["Some of these results are doubtful; see the notes after them."], "whole_molecule": {"held_by": "bonding of its O to the face's Al, bonding of its Mo to an inhibitor's O and hydrogen bonding of its O to an inhibitor's H", "shortest_distances_Å": {"its Mo to an inhibitor's O": 2.23, "its O to the face's Al": 2.0}, "height_of_its_Mo_above_the_undisturbed_layer's_highest_heavy_atom_Å": -3.9, "bader_charge_of_the_bound_molecule_e": -0.16, "binding_energy_eV": {"r²SCAN+rVV10": -1.11, "rev-vdW-DF2": -0.73, "optB88-vdW": -1.01, "HSE06-D3(BJ)": -1.06, "spread": "0.38 eV (34%)"}, "vibrations": "estimated", "desorption": {"log10_prefactor_per_second_at_400_C": 17.8, "log10_rate_constant_per_second": {"r²SCAN+rVV10": [7.5, 9.8, 11.3], "rev-vdW-DF2": [11.2, 12.7, "at once"], "optB88-vdW": [8.5, 10.6, 11.9], "HSE06-D3(BJ)": [8.0, 10.2, 11.6], "spread": [3.7, 2.9, null]}}}, "fastest_reaction_by_r²SCAN+rVV10_at_400_C": {"equation": "O–H* + MoO₂Cl₂ → O–MoO₂Cl* + HCl", "doubts": ["Some of these results are doubtful; see the notes after them."], "sort": "exchange of its Cl with the face's O–H", "lengths_at_its_top_Å": {"O–H, parting": 1.77, "H–Cl, forming": 1.32, "Mo–O, forming": 2.41}, "reaction_energy_with_the_by_product_in_the_gas_eV": {"r²SCAN+rVV10": -0.35, "rev-vdW-DF2": -0.12, "optB88-vdW": -0.31, "HSE06-D3(BJ)": -0.48, "spread": "0.36 eV (103%)"}, "vibrations": "calculated and estimated", "log10_prefactor_per_second_at_400_C": 13.2, "notes_on_the_results": {"doubts": ["In DFT its products didn't keep the equation's bonds while they lay together on the surface, so only their energy apart is given.", "Other bonds changed too, or an inhibitor was pushed up, and the energies include that."]}}, "other_reactions": [{"equation": "[C₄H₁₀O₂Si]H* + MoO₂Cl₂ → [C₄H₁₀O₂Si]MoOCl₂(OH)*, where the inhibitor's group is in square brackets", "doubts": ["Some of these results are doubtful; see the notes after them."], "r²SCAN+rVV10": {"reaction_energy_eV": -1.26}, "notes_on_the_results": {"doubts": ["At 400 °C its product mostly falls back.", "Its saddle wasn't followed down to the reactants and the products."]}}], "notes_on_the_results": {"doubts": ["D3's coefficients for Mo switch near these structures, by a step of about 0.12 eV for each such atom, so HSE06-D3(BJ)'s values are less sure."]}}}, "precursor_on_a_layer_with_one_molecule_missing": {"TiN(100)": {"note": "These take the layer as given, though r²SCAN+rVV10 doesn't show it to stay at 400 or 550 °C.", "cell": "1.78 nm², with 331 atoms in the slab and its layer, 2×2 k-points and a cutoff of 540 eV", "doubts": ["Some of these results are doubtful; see the notes after them."], "whole_molecule": {"held_by": "bonding of its Mo to an inhibitor's O and hydrogen bonding of its Cl to an inhibitor's H", "shortest_distances_Å": {"its Cl to an inhibitor's H": 2.37, "its Mo to an inhibitor's O": 1.97}, "height_of_its_Mo_above_the_undisturbed_layer's_highest_heavy_atom_Å": -3.2, "bader_charge_of_the_bound_molecule_e": -0.3, "binding_energy_eV": {"r²SCAN+rVV10": -1.18, "rev-vdW-DF2": -0.77, "optB88-vdW": -1.04, "spread": "0.41 eV (35%)"}, "vibrations": "estimated", "desorption": {"log10_prefactor_per_second_at_400_C": 19.1, "log10_rate_constant_per_second": {"r²SCAN+rVV10": [8.4, 10.8, 12.3], "rev-vdW-DF2": [12.4, "at once", "at once"], "optB88-vdW": [9.8, 11.9, 13.2], "spread": [4.0, null, null]}}}, "notes_on_the_results": {"doubts": ["A proton of the surface has already moved in the bound state, from which no path was searched, so a barrier from it is an upper limit, and a rate that waits on it a lower one.", "The whole precursor binds more strongly once it has entered between the inhibitors, which is listed as a reaction.", "Other bonds changed too, or an inhibitor was pushed up, and the energies include that."]}}, "Al₂O₃": {"cell": "1.11 nm², with 162 atoms in the slab and its layer, 1×1 k-points and a cutoff of 540 eV", "doubts": ["Some of these results are doubtful; see the notes after them."], "whole_molecule": {"held_by": "bonding of its O to the face's Al and bonding of its Mo to an inhibitor's O", "shortest_distances_Å": {"its Mo to an inhibitor's O": 2.19, "its O to the face's Al": 1.95}, "height_of_its_Mo_above_the_undisturbed_layer's_highest_heavy_atom_Å": -4.4, "bader_charge_of_the_bound_molecule_e": -0.15, "binding_energy_eV": {"r²SCAN+rVV10": -1.4, "rev-vdW-DF2": -1.18, "optB88-vdW": -1.45, "HSE06-D3(BJ)": -1.48, "spread": "0.30 eV (21%)"}, "vibrations": "estimated", "desorption": {"log10_prefactor_per_second_at_400_C": 18.6, "log10_rate_constant_per_second": {"r²SCAN+rVV10": [5.2, 8.2, 10.1], "rev-vdW-DF2": [7.3, 9.8, 11.4], "optB88-vdW": [4.6, 7.8, 9.7], "HSE06-D3(BJ)": [4.4, 7.6, 9.6], "spread": [2.9, 2.2, 1.8]}}}, "fastest_reaction_by_r²SCAN+rVV10_at_400_C": {"equation": "O–H* + MoO₂Cl₂ → O–MoO₂Cl* + HCl", "doubts": ["Some of these results are doubtful; see the notes after them."], "sort": "exchange of its Cl with the face's O–H", "lengths_at_its_top_Å": {"O–H, parting": 1.45, "H–Cl, forming": 1.41, "Mo–O, forming": 2.12}, "reaction_energy_with_the_by_product_in_the_gas_eV": {"r²SCAN+rVV10": -0.25, "rev-vdW-DF2": 0.0, "optB88-vdW": -0.17, "HSE06-D3(BJ)": -0.44, "spread": "0.44 eV (176%)"}, "desorption_barrier_of_the_by_product_eV": {"r²SCAN+rVV10": 0.2, "rev-vdW-DF2": 0.08, "optB88-vdW": 0.17, "HSE06-D3(BJ)": 0.1, "spread": "0.12 eV (60%)"}, "vibrations": "calculated and estimated", "log10_prefactor_per_second_at_400_C": 13.2, "notes_on_the_results": {"doubts": ["The search met a form of the layer that lies 0.23 eV below the one that it was given, and its energies count from that.", "Other bonds changed too, or an inhibitor was pushed up, and the energies include that."]}}, "other_reactions": [{"equation": "[C₄H₁₀O₂Si]H* + MoO₂Cl₂ → [C₄H₁₀O₂Si]MoOCl₂(OH)*, where the inhibitor's group is in square brackets", "r²SCAN+rVV10": {"reaction_energy_eV": -1.21}, "notes_on_the_results": {"doubts": ["At 400 °C its product mostly falls back.", "The search met a form of the layer that lies 0.23 eV below the one that it was given, and its energies count from that."]}}], "notes_on_the_results": {"doubts": ["The search met a form of the layer that lies 0.23 eV below the one that it was given, and its energies count from that.", "D3's coefficients for Mo switch near these structures, by a step of about 0.14 eV for each such atom, so HSE06-D3(BJ)'s values are less sure."]}}}, "comparison": {"about": "These are calculated steps on ideal slabs, and no forecast of whether or where a film grows, even where the methods agree. A rule that we built on such steps called 22 of 50 published cases of selective deposition rightly (44%), where always saying “no selectivity” gets 25. What follows comes from the same states as the rates above. The precursor's uptake is how often an empty site gains it for at least a second. Where the bound molecule stays that long, every collision is assumed to count, less any that a calculated saddle before that state turns back. Otherwise it's the collisions times the chance of its likeliest reaction that leaves its central atom there. It has a range where a product can fall back or carry that atom off, or where the whole molecule, if it ignored its neighbours, would fill most sites but leaves within a second, as the further step that uses that state up takes a second or no time. Where r²SCAN+rVV10 has a by-product leave within that second, its calculated exit is the further step, and gives no range. By our own criterion the inhibitor stays where a lone molecule takes the layer's form within 100 s at 100 Pa, and then can't return to the gas within a second. A form that loses an H to a metal, or an acidic one to a bare metallic nitride's N or a metal's adsorbed O (whose hop to the metal is assumed), stays instead unless it's over 0.2 eV uphill in free energy, with that H adsorbed or gone as H₂ at 0.1 Pa, and always where we lack the H's energy. The layer is then taken to be complete, unless heat removes one of its molecules, or takes one over the top of a scission on a metal (other than a β hydrogen's), within a second, which may only thin it, and the precursor then has no rate. Nor has it where a form that wouldn't last crosses such a top, or loses one of two fragments other than H, sooner than it returns to the gas. Otherwise, where no form stays the surface is taken to be clean, though a few molecules may still break there, and where only another form does, whose layer wasn't calculated, the precursor has no rate. A layer is full by our own cut-off on what a further molecule gains, and a missing molecule's site is as it was before the inhibitor came. Further bonds, cross-links and reactions of a molecule's leftover ligands are left out, and only a few sorts of loss were searched. A form that has given off a by-product is assumed not to return, though on a hydroxylated oxide it might, by taking a neighbouring OH's proton.", "the_inhibitor's_fate": {"TiN(100)": {"r²SCAN+rVV10": ["stays", "thins or decomposes", "thins or decomposes"], "rev-vdW-DF2": ["stays", "thins or decomposes", "thins or decomposes"], "optB88-vdW": ["stays", "thins or decomposes", "thins or decomposes"]}, "Al₂O₃": {"r²SCAN+rVV10": ["stays", "stays", "stays"], "rev-vdW-DF2": ["stays", "stays", "thins or decomposes"], "optB88-vdW": ["stays", "stays", "stays"], "HSE06-D3(BJ)": ["stays", "stays", "stays"], "ωB97M-V": ["stays", "stays", "stays"]}}, "at_400_C": {"the inhibitor": "By r²SCAN+rVV10, on TiN(100) the inhibitor thins or decomposes, and on Al₂O₃ it stays. On TiN(100) the layer's form lasts only if the H that it loses is carried off. On TiN(100) heat breaks up a better-held molecule of the layer in very roughly 10^-1 s (2 SiC₄H₁₁O₃* → SiC₄H₁₂O₃* + C₄H₁₀ + SiO₃*, +1.4 eV), though its fragments may rejoin. What that leaves can differ from the calculated gap. On Al₂O₃ each of its molecules keeps a reactive group on its Si, whose further reactions are left out."}}, "run_times": {"about": "Measured hours of all the calculations that this pair draws on, most of which other records share. A card is a GPU.", "programs": ["dft", "dft", "PET-MAD-S 1.6.0", "simple-dftd3 1.7"], "r²SCAN+rVV10": {"core_hours": 2608.13}, "rev-vdW-DF2": {"core_hours": 226.19}, "optB88-vdW": {"core_hours": 269.29}, "HSE06-D3(BJ)": {"core_hours": 58.42, "card_hours": 0.01}, "ωB97M-V": {"core_hours": 111.2, "card_hours": 0.02}, "searches, and other runs": {"core_hours": 1665.26, "card_hours": 0.4}}}